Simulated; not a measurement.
{"series": "The ions of SiMe₄₋ₙ(OH)ₙ, in the gas", "what_changes": "the number of Me ligands that OH replaces, n", "about": "These values are gathered from the members' own records, and the series may have further members that aren't given here. A pair of members is compared in the methods that have both. The methods disagree on it if two put it in opposite orders, each by more than any stated margin, and it's otherwise too close to tell if one is within that margin. Signs are counted likewise. A percentage is null where the mean size is within the margin. Agreement between methods doesn't show that they're right.", "quantities": [{"quantity": "the vertical ionisation energy, in eV", "methods_and_checks": ["Single points in PySCF, in a triple-zeta basis with diffuse functions (quadruple zeta for CCSD(T)), on ωB97X-D3(BJ) structures, with a shared spin–orbit shift and, unless the value is vertical, zero-point energy. A member may never have been made. The check that follows covers only the members that are marked as within it. On 58 measured vertical ionisation energies of main-group molecules (all closed-shell, and mostly halides, hydrides and organics), ωB97M-V is off by a mean of 0.14 eV (1.3%), which passes the limit of 3% that was set beforehand, as do its trends."], "members": [{"member": "SiMe4", "ωB97M-V": 10.4, "PBE0-D3(BJ)": 10.12, "r²SCAN-D4": 9.9, "B2GP-PLYP-D3(BJ)": 10.42, "CCSD(T)": 10.64}, {"member": "SiMe3(OH)", "ωB97M-V": 10.23, "PBE0-D3(BJ)": 9.94, "r²SCAN-D4": 9.73, "B2GP-PLYP-D3(BJ)": 10.23, "CCSD(T)": 10.43}, {"member": "SiMe2(OH)2", "ωB97M-V": 10.54, "PBE0-D3(BJ)": 10.26, "r²SCAN-D4": 9.99, "B2GP-PLYP-D3(BJ)": 10.59, "CCSD(T)": 10.78}, {"member": "SiMe(OH)3", "ωB97M-V": 11.19, "PBE0-D3(BJ)": 10.85, "r²SCAN-D4": 10.52, "B2GP-PLYP-D3(BJ)": 11.25, "CCSD(T)": 11.45}, {"member": "Si(OH)4", "note": "ωB97M-V is 0.36 eV from CCSD(T) for this value, so the main value is unsure.", "ωB97M-V": 11.82, "PBE0-D3(BJ)": 11.38, "r²SCAN-D4": 10.93, "B2GP-PLYP-D3(BJ)": 11.8, "CCSD(T)": 12.19}], "agreement": {"margin": 0.05, "all methods": {"on_each_member's_sign": {"agree": 5, "disagree": 0}, "on_each_pair's_order": {"agree": 10, "disagree": 0}}, "PBE0-D3(BJ) against ωB97M-V": {"on_each_member's_sign": {"agree": 5, "disagree": 0}, "on_each_pair's_order": {"agree": 10, "disagree": 0}, "mean_difference": -0.326, "mean_absolute_difference_as_percent_of_the_mean_size": 3.0, "mean_absolute_difference_in_changes_between_members_as_percent_of_their_mean_size": 9.6}, "r²SCAN-D4 against ωB97M-V": {"on_each_member's_sign": {"agree": 5, "disagree": 0}, "on_each_pair's_order": {"agree": 10, "disagree": 0}, "mean_difference": -0.622, "mean_absolute_difference_as_percent_of_the_mean_size": 5.7, "mean_absolute_difference_in_changes_between_members_as_percent_of_their_mean_size": 23.9}, "B2GP-PLYP-D3(BJ) against ωB97M-V": {"on_each_member's_sign": {"agree": 5, "disagree": 0}, "on_each_pair's_order": {"agree": 10, "disagree": 0}, "mean_difference": 0.022, "mean_absolute_difference_as_percent_of_the_mean_size": 0.3, "mean_absolute_difference_in_changes_between_members_as_percent_of_their_mean_size": 5.3}, "CCSD(T) against ωB97M-V": {"on_each_member's_sign": {"agree": 5, "disagree": 0}, "on_each_pair's_order": {"agree": 10, "disagree": 0}, "mean_difference": 0.262, "mean_absolute_difference_as_percent_of_the_mean_size": 2.4, "mean_absolute_difference_in_changes_between_members_as_percent_of_their_mean_size": 9.1}}}, {"quantity": "the adiabatic ionisation energy, in eV", "methods_and_checks": ["Single points in PySCF, in a triple-zeta basis with diffuse functions (quadruple zeta for CCSD(T)), on ωB97X-D3(BJ) structures, with a shared spin–orbit shift and, unless the value is vertical, zero-point energy. A member may never have been made. Each ion has the lowest form that any start reached. Other isomers weren't searched for, and may lie lower. The check that follows covers only the members that are marked as within it. On 34 measured adiabatic ionisation energies of main-group molecules (mostly small hydrides, halides and alkyls, and none of Ga, In, Sn or Zn), ωB97M-V is off by a mean of 0.16 eV (1.6%), which passes the limit of 3% that was set beforehand, as do its trends."], "members": [{"member": "SiMe4", "ωB97M-V": 9.32, "PBE0-D3(BJ)": 9.18, "r²SCAN-D4": 9.07, "B2GP-PLYP-D3(BJ)": 9.29, "CCSD(T)": 9.43}, {"member": "SiMe3(OH)", "ωB97M-V": 9.35, "PBE0-D3(BJ)": 9.2, "r²SCAN-D4": 9.07, "B2GP-PLYP-D3(BJ)": 9.32, "CCSD(T)": 9.46}, {"member": "SiMe2(OH)2", "ωB97M-V": 9.56, "PBE0-D3(BJ)": 9.4, "r²SCAN-D4": 9.26, "B2GP-PLYP-D3(BJ)": 9.52, "CCSD(T)": 9.65}, {"member": "SiMe(OH)3", "ωB97M-V": 9.93, "PBE0-D3(BJ)": 9.79, "r²SCAN-D4": 9.63, "B2GP-PLYP-D3(BJ)": 9.89, "CCSD(T)": 10.0}, {"member": "Si(OH)4", "ωB97M-V": 10.94, "PBE0-D3(BJ)": 10.71, "r²SCAN-D4": 10.52, "B2GP-PLYP-D3(BJ)": 11.01, "CCSD(T)": 11.19}], "agreement": {"margin": 0.05, "all methods": {"on_each_member's_sign": {"agree": 5, "disagree": 0}, "on_each_pair's_order": {"agree": 9, "disagree": 0, "too_close_to_tell": 1}}, "PBE0-D3(BJ) against ωB97M-V": {"on_each_member's_sign": {"agree": 5, "disagree": 0}, "on_each_pair's_order": {"agree": 9, "disagree": 0, "too_close_to_tell": 1}, "mean_difference": -0.164, "mean_absolute_difference_as_percent_of_the_mean_size": 1.7, "mean_absolute_difference_in_changes_between_members_as_percent_of_their_mean_size": 5.2}, "r²SCAN-D4 against ωB97M-V": {"on_each_member's_sign": {"agree": 5, "disagree": 0}, "on_each_pair's_order": {"agree": 9, "disagree": 0, "too_close_to_tell": 1}, "mean_difference": -0.31, "mean_absolute_difference_as_percent_of_the_mean_size": 3.2, "mean_absolute_difference_in_changes_between_members_as_percent_of_their_mean_size": 9.4}, "B2GP-PLYP-D3(BJ) against ωB97M-V": {"on_each_member's_sign": {"agree": 5, "disagree": 0}, "on_each_pair's_order": {"agree": 9, "disagree": 0, "too_close_to_tell": 1}, "mean_difference": -0.014, "mean_absolute_difference_as_percent_of_the_mean_size": 0.4, "mean_absolute_difference_in_changes_between_members_as_percent_of_their_mean_size": 6.0}, "CCSD(T) against ωB97M-V": {"on_each_member's_sign": {"agree": 5, "disagree": 0}, "on_each_pair's_order": {"agree": 9, "disagree": 0, "too_close_to_tell": 1}, "mean_difference": 0.126, "mean_absolute_difference_as_percent_of_the_mean_size": 1.3, "mean_absolute_difference_in_changes_between_members_as_percent_of_their_mean_size": 9.9}}}, {"quantity": "the peak of the total cross section for ionisation by electrons, in Å²", "methods_and_checks": ["The binary-encounter-Bethe (BEB) model, on PySCF's Hartree–Fock orbitals with its threshold moved to DFT's ionisation energy, or on G₀W₀'s levels from ωB97X-D3(BJ). Both have core potentials beyond Ne. On 13 measured peak cross sections of main-group molecules (etchants, CO2 and halides of Si, Ga, Ge and Sn), BEB on Hartree–Fock's levels is off by a mean of 1.54 Å² (20.6%), and it misses the limits that were set beforehand (20% in values, 50% in their differences, and 85% of those with the right sign). On those 13, BEB on G₀W₀'s levels is off by 22.7%, and misses the limits too. On 7 more (alcohols, oxides of nitrogen and C2H2), which are too few to judge, the two are off by 12.5% and 20.6%, or 16.1% and 19.5% with a rough value for SiMe4."], "members": [{"member": "SiMe4", "BEB on Hartree–Fock's levels": 15.5, "BEB on G₀W₀'s levels": 16.5}, {"member": "SiMe3(OH)", "BEB on Hartree–Fock's levels": 13.3, "BEB on G₀W₀'s levels": 14.7}, {"member": "SiMe2(OH)2", "BEB on Hartree–Fock's levels": 11.8, "BEB on G₀W₀'s levels": 13.2}, {"member": "SiMe(OH)3", "BEB on Hartree–Fock's levels": 10.3, "BEB on G₀W₀'s levels": 11.7}, {"member": "Si(OH)4", "BEB on Hartree–Fock's levels": 9.26, "BEB on G₀W₀'s levels": 10.3}], "agreement": {"BEB on G₀W₀'s levels against BEB on Hartree–Fock's levels": {"on_each_member's_sign": {"agree": 5, "disagree": 0}, "on_each_pair's_order": {"agree": 10, "disagree": 0}, "mean_difference": 1.25, "mean_absolute_difference_as_percent_of_the_mean_size": 10.4, "mean_absolute_difference_in_changes_between_members_as_percent_of_their_mean_size": 7.5}}}, {"quantity": "the mean static electronic polarisability, in Å³", "methods_and_checks": ["ωB97M-V without its VV10 term, in PySCF, with all electrons in x2c-TZVPPall and diffuse functions. The polarisability is the electronic part alone, from the dipole in small static fields. The check that follows covers only the members that are marked as within it. On 16 measured polarisabilities (of hydrides, halides, three metallocenes and OsO4), ωB97M-V is off by a mean of 0.31 Å³ (3.6%), which passes the limit of 6% that was set beforehand, as do its trends."], "members": [{"member": "SiMe4", "ωB97M-V": 11.6}, {"member": "SiMe3(OH)", "ωB97M-V": 10.2}, {"member": "SiMe2(OH)2", "ωB97M-V": 8.72}, {"member": "SiMe(OH)3", "ωB97M-V": 7.27}, {"member": "Si(OH)4", "ωB97M-V": 5.89}]}]}